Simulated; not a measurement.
{"formula": "Cs2Zr7CI18", "space_group": "R-3", "property": "Bader charges", "method": {"name": "r²SCAN+rVV10, with Bader's analysis of the density", "program": "our DFT code", "known_error": "In our tests on over 100 crystals, our DFT code's and VASP's mean charges of an element differed by 0.01 e in the median, and by about 0.3 e at most, in perchlorates, where our DFT code's match a calculation with all the electrons."}, "notes": ["Sites are numbered by element in the order of the structure's list, and are given only where an element's atoms differ by 0.05 e or more.", "A Bader charge is not an oxidation state: in a salt it's usually smaller, and in an alloy it also counts how the atoms share the space.", "Our own script averages the atoms' charges, and gives any maximum of the density on a bond between two like atoms of a non-metal or metalloid to those atoms.", "The values leave out spin–orbit coupling."], "caution": "The crystal's structure or ground state is in some doubt; see the notes after the results.", "values": {"mean_charges_e": {"Cs": 0.84, "Zr": 1.68, "C": -2.54, "I": -0.61}, "charges_of_unlike_sites_e": {"Zr1": 2.0, "Zr2": 1.63}, "mean_basin_volumes_Å3": {"Cs": 39.6, "Zr": 15.2, "C": 16.1, "I": 43.4}}, "structure": {"cell": {"a": 10.76, "c": 29.416}, "sites": [["Cs", "6c", 0, 0, 0.2766], ["Zr", "3a", 0, 0, 0], ["Zr", "18f", 0.0423, 0.1908, 0.5444], ["C", "3b", 0, 0, 0.5], ["I", "18f", 0.0373, 0.235, 0.9438], ["I", "18f", 0.045, 0.2431, 0.1671], ["I", "18f", 0.0522, 0.2374, 0.3882]], "relaxed_in": "r²SCAN+rVV10", "starting_structure": "a calculated one from the Materials Project"}, "ground_state": {"method": "r²SCAN+rVV10", "program": "our DFT code", "energy_above_hull_meV_per_atom": 0, "magnetic_order": "none"}, "notes_on_the_results": {"notes": ["The remaining notes are on the crystal's structure and ground state.", "The ground state's band edges weren't searched for again with spin–orbit coupling, so its gap with that may be too wide.", "In r²SCAN+rVV10, a gap as narrow as this crystal's is often half the real one, or less."]}, "run_times": {"this_property": ["Our DFT code, r²SCAN+rVV10 single point with Bader charges (28 atoms, 50 k-points): 49 s on 16 vCPUs (AMD EPYC)."]}}